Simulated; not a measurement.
{"formula": "Ti3Ir", "space_group": "Pm-3n", "property": "phonon spectrum", "method": {"name": "harmonic phonons by finite displacements in r²SCAN", "program": "The DFT code for the forces and phonopy 4.13 for the interpolation, with our own scripts for the force constants and sums", "known_error": "In our tests on crystals that r²SCAN makes magnetic metals, the highest optical frequency at Γ, without any longitudinal shift, was typically 4% from the measured one and at worst 19% (12 crystals), but it gave a stable ferromagnet (hcp Co) a large imaginary mode in two programs."}, "notes": ["Those differ slightly, which adds to the error of any difference between the runs, and can by itself fail a check.", "The force constants are from frozen waves at 6 distinct wavevectors, on a superlattice that is at least 10 Å across. The softest waves were calculated again with more k-points.", "Its magnetic state has less symmetry than its space group, as has any distortion that comes with it, which can split modes, and where it makes two kinds of one named point, the softer is listed.", "The electrons are smeared by 0.15 eV, which weakens any anomaly that comes from the Fermi surface.", "The sums over the modes are given whether or not the crystal survives to each temperature, and leave out anharmonicity, thermal expansion, the electrons' part and the spins' part.", "The forces are those of its calculated ferrimagnetic order at 0 K.", "The k-points can move a metal's low modes far: in our tests a denser mesh raised one by half in one metal, and made a large imaginary one real in another.", "The spectrum is that of this magnetic state, and weak moments that the real metal lacks could hide an instability.", "An instability that the Fermi surface causes between the calculated wavevectors could be missed, as could a weak one to a uniform strain.", "The Debye temperature is that of a Debye spectrum with the same mean frequency, and can lie far from the usual one, which rests on the sound waves.", "Wavevectors q are in the reciprocal axes of the conventional cell.", "The values leave out spin–orbit coupling."], "caution": "Some of these results are doubtful; see the notes after them.", "values": {"has_imaginary_modes": null, "highest_frequency_cm-1": 324, "optical_frequencies_at_gamma_cm-1": [121, 124, 124, 124, 125, 135, 135, 145, 145, 164, 164, 165, 186, 186, 187, 235, 236, 236, 318, 320, 324], "frequencies_at_zone_boundary_cm-1": {"X": [9, 35, 92, 92, 118, 119, 124, 129, 129, 136, 152, 152, 171, 174, 198, 199, 212, 214, 233, 233, 234, 238, 311, 316], "M": [44, 93, 93, 95, 99, 122, 125, 125, 125, 126, 133, 139, 152, 164, 195, 216, 220, 234, 240, 247, 252, 254, 255, 307], "R": [105, 105, 108, 108, 110, 110, 130, 130, 130, 130, 136, 136, 164, 164, 165, 165, 244, 244, 245, 245, 251, 251, 280, 280]}, "dispersion_cm-1": {"(ζ, 0, 0)": {"ζ = 0": [0, 0, 0, 121, 124, 124, 124, 125, 135, 135, 145, 145, 164, 164, 165, 186, 186, 187, 235, 236, 236, 318, 320, 324], "ζ = 1/8*": [10, 10, 43, 122, 122, 124, 125, 128, 135, 135, 137, 137, 166, 170, 170, 190, 190, 191, 233, 236, 236, 315, 317, 323], "ζ = 1/4*": [19, 19, 81, 110, 110, 124, 130, 130, 132, 135, 137, 137, 172, 174, 174, 200, 200, 203, 226, 236, 236, 299, 316, 320], "ζ = 3/8*": [27, 27, 97, 97, 106, 123, 128, 128, 139, 139, 140, 141, 174, 174, 184, 210, 210, 215, 223, 235, 235, 275, 315, 317], "ζ = 1/2": [30, 30, 92, 92, 119, 119, 127, 127, 140, 140, 143, 143, 173, 173, 200, 200, 215, 215, 235, 235, 248, 248, 315, 315]}, "(ζ, ζ, 0)": {"ζ = 0": [0, 0, 0, 121, 124, 124, 124, 125, 135, 135, 145, 145, 164, 164, 165, 186, 186, 187, 235, 236, 236, 318, 320, 324], "ζ = 1/8*": [9, 21, 57, 117, 121, 121, 122, 127, 133, 135, 138, 143, 163, 172, 176, 192, 192, 195, 230, 236, 237, 312, 314, 320], "ζ = 1/4*": [22, 46, 94, 108, 110, 111, 119, 127, 128, 134, 138, 156, 162, 173, 184, 205, 206, 214, 220, 233, 241, 293, 298, 314], "ζ = 3/8*": [37, 74, 99, 99, 102, 110, 124, 124, 127, 128, 140, 142, 168, 172, 183, 215, 220, 226, 227, 238, 246, 268, 276, 309], "ζ = 1/2": [44, 93, 93, 95, 99, 122, 125, 125, 125, 126, 133, 139, 152, 164, 195, 216, 220, 234, 240, 247, 252, 254, 255, 307]}, "(ζ, ζ, ζ)": {"ζ = 0": [0, 0, 0, 121, 124, 124, 124, 125, 135, 135, 145, 145, 164, 164, 165, 186, 186, 187, 235, 236, 236, 318, 320, 324], "ζ = 1/8*": [22, 22, 65, 115, 120, 121, 122, 122, 127, 140, 140, 144, 166, 168, 179, 193, 193, 201, 230, 230, 240, 309, 313, 315], "ζ = 1/4*": [51, 52, 91, 110, 111, 113, 116, 117, 122, 143, 145, 157, 166, 167, 191, 196, 198, 220, 220, 239, 253, 289, 292, 296], "ζ = 3/8*": [88, 89, 103, 105, 109, 112, 114, 116, 120, 142, 145, 153, 167, 167, 178, 178, 219, 227, 229, 265, 266, 270, 272, 276], "ζ = 1/2": [105, 105, 108, 108, 110, 110, 130, 130, 130, 130, 136, 136, 164, 164, 165, 165, 244, 244, 245, 245, 251, 251, 280, 280]}}, "density_of_states": {"bin_width_cm-1": 20, "percent_of_modes": [1, 2, 3, 2, 7, 12, 16, 8, 8, 6, 9, 8, 6, 4, 3, 5, 0]}, "mean_frequency_cm-1": 169, "mean_frequency_by_element_cm-1": {"Ti": 188, "Ir": 112}, "debye_temperature_of_the_mean_frequency_K": 324, "widest_gap_cm-1": 0, "zero_point_energy_meV_per_atom": 31.4, "vibrational_free_energy_meV_per_atom": {"50 K": 31, "100 K": 27, "200 K": 8, "298 K": -22, "600 K": -156, "1000 K": -394}, "vibrational_entropy_J_per_K_mol_atoms": {"50 K": 3.5, "100 K": 11.3, "200 K": 24.6, "298 K": 33.6, "600 K": 50.5, "1000 K": 63.1}, "isochoric_heat_capacity_J_per_K_mol_atoms": {"50 K": 6.9, "100 K": 15.6, "200 K": 21.8, "298 K": 23.4, "600 K": 24.5, "1000 K": 24.8}, "isochoric_specific_heat_at_298_K_J_per_g_K": 0.279, "mean_on_site_force_constant_N_per_m": {"Ti": 113, "Ir": 156}, "rms_displacement_along_one_axis_at_298_K_Å": null, "rms_displacement_along_one_axis_at_0_K_Å": null}, "measured": ["Measured: Debye temperature 239 K (polycrystal, calorimetric, T³ term of the low-temperature heat capacity).", "Measured: Debye temperature 238 K (A15)."], "structure": {"cell": {"a": 5.004}, "sites": [["Ti", "6c", 0.25, 0, 0.5], ["Ir", "2a", 0, 0, 0]], "relaxed_in": "r²SCAN", "starting_structure": "a measured one from the Crystallography Open Database"}, "ground_state": {"method": "r²SCAN", "program": "dft", "energy_above_hull_meV_per_atom": 0, "magnetic_order": "ferrimagnetic"}, "notes_on_the_results": {"notes": ["No mode is imaginary at the wavevectors that were calculated. Between them the interpolation dips to 8i cm⁻¹ in a few modes, which is probably its own error. Calculated directly at q = (1/4, 0, 0), where it gave 8i, the lowest mode is 1 cm⁻¹.", "The mode of 9 cm⁻¹ at X is within the calculation's noise of zero, and so might be imaginary.", "The zone's boundary is listed only where a wave doubles the cell. The softest mode there has 74% of its kinetic energy on Ti and 26% on Ir, and moves the atoms mostly across the wavevector. Ti moves furthest.", "The spectrum has no gap wider than 6 cm⁻¹.", "The displacements are unsettled and may be far off, and the sums at 50 to 200 K are less sure than the rest, since they rest on the longest waves, which the interpolation makes too soft.", "The dispersion's lines are in the reciprocal axes of the conventional cell, and run from Γ up to the wave that doubles the primitive cell. A point with * is interpolated, which is least sure for the lowest branches, and can make a real mode imaginary. The moments make some equivalent directions unlike. Each line is only one of those, and its indices don't say which. Here the interpolation may well make the lowest modes too soft.", "The remaining notes are on the crystal's structure and ground state.", "DFT often gives a metal weak moments that the real one lacks, so this one's may not be real."]}, "run_times": {"this_property": ["r²SCAN single point, 2 runs (8 atoms, spin-polarised): 42 s (768 k-points) and 64 s (784 k-points) on 4 vCPUs (AMD EPYC).", "r²SCAN single point, 27 runs (spin-polarised): from 20 s (8 atoms, 2,000 k-points) to 7.6 min (32 atoms, 196 k-points) on 16 vCPUs, summing to 78 min.", "r²SCAN single point, 6 runs (16 atoms, 1,000 k-points, spin-polarised): 12 to 15 min each on 16 vCPUs (AMD EPYC), summing to 77 min.", "phonopy, phonon spectrum and thermal properties from given force constants (8 atoms): 2 s on 4 vCPUs (AMD EPYC).", "phonopy, phonon density of states from given force constants (8 atoms): 2 s on 4 vCPUs (AMD EPYC).", "phonopy, phonon dispersion from given force constants (8 atoms): 1 s on 4 vCPUs (AMD EPYC).", "Together these used 42 vCPU-hours."]}}